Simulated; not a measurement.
{"formula": "Nd2USe5", "space_group": "Pnma", "property": "refractive index and optical absorption", "method": {"name": "r²SCAN+rVV10 by independent particles, moved to HSE06's gap, without excitons, local fields, phonons or spin–orbit coupling", "program": "our DFT code", "known_error": "We have no test on magnets or with 4f electrons held in the core, and in our tests on 54 other crystals with direct gaps over 1.2 eV, it missed the refractive index measured below the gap by 3% on average."}, "notes": ["Spin–orbit coupling, which is left out, splits a partly filled f shell, and may change the gap and this spectrum markedly.", "The onsets share the error of HSE06's gap. We have no test on such magnets, and in our tests on four magnetic dioxides of actinides HSE06 missed the measured gap by 0.3 eV on average.", "The remaining notes are on the crystal's structure and ground state.", "Nd is calculated as trivalent, with its 4f electrons held in the core, so their moment and levels are left out. Its PAW file is pslibrary's, regenerated with an added f projector that was set by agreement with VASP.", "A partly filled 5f shell has several states in r²SCAN, and a calculation can end in one that is up to 0.1 eV per atom above the lowest, with another gap and another ranking of the magnetic orders.", "The ground state's moments on uranium are the spins alone, without the orbital moments that spin–orbit coupling brings. The real moments on uranium, and their order, may be quite different, or they may vanish.", "r²SCAN puts the filled 5f levels of uranium too high and the empty ones too low, so the real gap may be much wider than r²SCAN's.", "r²SCAN+rVV10 can choose the wrong magnetic order, or give one to a crystal that really has none."], "caution": "Some of these results are doubtful; see the notes after them.", "structure": {"cell": {"a": 12.352, "b": 8.44, "c": 7.851}, "sites": [["Nd", "8d", 0.178, 0.001, 0.0226], ["U", "4c", 0.4894, 0.25, 0.0763], ["Se", "4c", 0.2153, 0.25, 0.3023], ["Se", "4c", 0.3157, 0.25, 0.8286], ["Se", "4c", 0.4995, 0.25, 0.459], ["Se", "8d", 0.0955, 0.0444, 0.6641]], "relaxed_in": "r²SCAN+rVV10", "starting_structure": "a calculated one from the Materials Project"}, "values": {"refractive_index_at_long_wavelengths": 2.89, "electronic_permittivity": 8.36, "refractive_index_at_589_nm": 3.27, "refractive_index_at_589_nm_by_polarisation": {"along a": 3.08, "along b": 3.56, "along c": 3.17}, "birefringence_at_long_wavelengths": 0.169, "birefringence_at_589_nm": 0.48, "abbe_number": null, "onset_of_direct_absorption_at_1_per_μm_eV": 1.47, "onset_above_band_gap_eV": 0.04, "onset_of_direct_absorption_at_10_per_μm_eV": 2.75, "direct_absorption_at_589_nm_per_μm": 4.2, "efficiency_of_an_ideal_solar_cell_0.5_μm_thick_by_direct_absorption_percent": 28.4}, "ground_state": {"method": "r²SCAN+rVV10", "program": "our DFT code", "energy_above_hull_meV_per_atom": 0, "magnetic_order_without_4f_moments": "antiferromagnetic", "kind_of_order_is_decided_in_this_method": false}, "notes_on_the_results": {"notes": ["Every transition is moved up by 1.13 eV, which makes the least direct gap 1.43 eV, as in HSE06. That is also its band gap.", "The transition across r²SCAN+rVV10's least direct gap, at Γ, is weak: its Kane energy 2|p|²/m is 0.02 eV, as a mean over polarisations (0.00 along a, 0.07 along b and 0.00 along c). The first transition at that point whose mean Kane energy is 1 eV or more lies 2.23 eV higher.", "Some polarisation reaches 1 per μm at 1.44 eV, and at 1.97 eV all of them do, a spread of 0.53 eV. By axis, it is first reached at 1.97 eV along a, 1.44 eV along b and 1.89 eV along c. In between, the strongest absorption falls back to 0.85 per μm, at 1.86 eV.", "Up to 8 eV, the mean ε₂, smoothed by 0.1 eV, has peaks of 1.3 at 1.6 eV, 1.6 at 2.2 eV and 11 at 6.2 eV.", "Light of 589 nm lies above the direct gap, so the index there is the real part of a complex one, which we haven't tested and which can change fast with the wavelength. The mean index rises by 0.1677 from 656 to 486 nm, for an Abbe number of 13.6, which doesn't count, since the crystal absorbs at or near those wavelengths.", "Sunlight (AM1.5G) offers 31.6 mA/cm² above the band gap of 1.43 eV, of which a film 500 nm thick on a mirror, with no reflection at its front, absorbs 27.3. With only the radiative loss of a perfect absorber with that gap, a film's efficiency would be 28.4%. That is as uncertain as the absorption near the edge.", "The shift exceeds the gap that it corrects, so the strength of the absorption near the edge is uncertain. Where that absorption is strong, the index is uncertain too, even at long wavelengths. In a magnet one shift for all transitions is crude, and those within an ion's own shell, which colour many such crystals, are missing. With uranium, spin–orbit coupling could lower the edge by anything from almost nothing to about 1.2 eV, and no value from this spectrum is corrected for that. If p, d or f levels of uranium form a band edge, spin–orbit coupling mixes them, which can brighten a weak or forbidden transition, though not one that parity forbids, and can shrink the spread between polarisations. The 4f electrons of Nd are held in the core, so every transition from or to them is missing, and the real crystal can absorb light below these onsets. r²SCAN+rVV10 misplaces the f levels of uranium, so the transitions from or to them are unreliable.", "The remaining notes are on the crystal's structure and ground state.", "The magnetic order is undecided, since the lowest states are too close to rank with confidence.", "The gap depends on the order: in r²SCAN+rVV10 and on the same k-points, another state, with a net moment of 2.0 μB per formula unit, has a gap that is 0.09 eV narrower.", "A further run in VASP shows that spin–orbit coupling may open, close or invert a gap in the ground state."]}, "run_times": {"this_property": ["Our DFT code, HSE06 single point with band energies, 2 runs (32 atoms, 8 k-points, bands at 4 k-points, spin-polarised): 24 to 38 min each on 32 vCPUs (AMD EPYC).", "Our DFT code, PBEsol+U single point, 2 runs (32 atoms, 4 k-points, spin-polarised): 54 to 94 s each on 4 vCPUs (AMD EPYC).", "Our DFT code, PBEsol+U search for the lowest filling of the orbitals (32 atoms, 4 k-points, spin-polarised, light settings): 7.0 min on 16 vCPUs (AMD EPYC).", "Our DFT code, r²SCAN+rVV10 single point with independent-particle optics, 2 runs (32 atoms, 75 k-points, spin-polarised): 3.4 min (1 k-point for the optics, 128 empty bands) and 2.0 h (236 empty bands, k·p interpolation between the k-points) on 16 vCPUs (AMD EPYC).", "Together these used 68 vCPU-hours."]}}